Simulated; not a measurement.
{"film": "amorphous In–Ga oxide (In:Ga = 3:1)", "defect": "one added H", "method": "Plane-wave PAW DFT in VASP 6.6.1, with the potentials In_d, Ga_d_GW, Zn, O and H, at 450 eV, in a periodic amorphous cell of about 72 metal atoms, made self-consistent at the one k-point (¼, ¼, ¼). Each run begins with a rough one in PBEsol, which in a charged cell gives a BRMIX warning, as it starts from neutral atoms. Every run is a single point at a structure that r²SCAN relaxed in our DFT code, in a cell that a learned potential had quenched. A defect's structure is a minimum from a search about one site. It needn't be the lowest there, nor its charge the stable one. The cell has one defect for about 100 O, and a uniform background cancels any charge. Its O are matched to the perfect film's by the least movement, which also names any vacant site, and a distance from the defect is from the nearest of that site and its H. The O K edge is the absorption of X-rays by one O's 1s electron, in the dipole approximation, as the mean of three polarisations. The cell is made self-consistent, without spin, with a whole 1s electron or half of one taken from that O and from the cell, in the meta-GGA r²SCAN or LAK. With that density held, the empty levels are found at four special k-points. A line's energy is its level, plus the cost in total energy of the whole hole in the same functional, plus one constant for each method, which puts crystalline ZnO's highest peak at 537.6 eV, the median of seven published spectra, which span 1.1 eV. Lines are Gaussians, 1 eV wide at half height, and there are no vibrations or excitations of a second electron. Everything is for 528 to 548 eV. The edge is where the cross-section first reaches 0.25 Mb, the mean energy is weighted by it, and a peak is a maximum that stands out by 3% of the highest. An initial-state shift is the depth of r²SCAN's 1s level with no hole, less the mean in the perfect cell. For that, the levels of the half of the atoms that lie furthest from the defect are aligned with the perfect cell's. The O is the hydroxyl's, or at a vacancy the one within 4 Å whose level the vacancy changes most, up or down. It's compared with the O at the same site of the perfect film. A film's spectrum would be the mean over all its O. The initial-state shifts aren't corrected for the charged defect's periodic images or background. In, Ga and Zn count as bonded to O within 2.65, 2.35 and 2.5 Å, and to H within 2.45, 2.2 and 2.25, and H to O within 1.3.", "film's_making": "The film is modelled by 8 cubic, periodic and stoichiometric cells of 180 atoms, with no surface and no hydrogen of their own. A learned potential cooled each from a melt, at 10 K/ps from 1,900 to 700 K, at no pressure. r²SCAN relaxed the cells to zero pressure, though a cube keeps a shear stress of about 1 GPa, and aged them: it put a vacancy (neutral, and +2) or a proton at each O, or a hydride beside each metal atom, relaxed, undid that and relaxed again, and kept any form that was over 0.04 eV lower with no O–O or metal–metal bond. A wider search can still find lower ones. A sputtered or ALD film isn't made so, and its structure may differ.", "known_errors": "At three sites in r²SCAN with a whole hole, a 3×3×3 mesh in place of the four k-points changed the cross-section by 1% on average, and moved the edge and peaks by at most 0.1 eV, though a faint peak can come or go. No larger cell was tried, and no second code has repeated a spectrum.", "lab_check": "Six measured peaks of crystalline β-Ga₂O₃, In₂O₃ and Mg(OH)₂ were compared with our nearest ones. On the scale that we had fixed beforehand, from the highest peaks of ZnO and MgO, r²SCAN's with a whole hole were 1.0 eV off on average, or 30% of the peaks' spacing, which misses our bar of 15%. That matched different peaks of MgO, so after seeing the spectra we set the scale here on ZnO alone. On it the miss is 0.5 eV (15%) with a whole hole in either functional, which is no fresh test. Half a hole does as well on the oxides, but gives no separate first peak in the hydroxide. The heights weren't checked, and we found no measured spectrum of a film like these or of a defect.", "series": "O K edges: added H atoms in amorphous In–Ga oxide (In:Ga = 3:1)", "cell": {"name": "cell 7, site 156", "atoms_with_no_defect": "In54 Ga18 O108", "side_Å": 13.26, "film's_density_g/cm³": 6.51}, "charge": "+1", "hydrogen_is": "a hydroxyl", "atoms_within_4_Å_of_the_defect_or_described_below,_by_their_numbers_in_this_cell,_xyz_in_Å": "H 180: 0.00 0.00 0.00; O 154: -0.44 0.53 0.73; O 156: 0.75 -0.96 -1.04; In 14: 2.15 0.76 -1.20; In 50: -0.41 -1.25 2.23; In 21: -2.10 1.49 -0.50; O 161: 0.35 1.93 -1.76; In 7: 0.67 2.44 1.12; O 114: 2.40 1.27 0.92; O 166: 1.53 -1.85 1.58; O 73: -3.18 -0.03 0.40; In 19: -1.47 -2.78 -0.74; O 138: -1.99 0.87 -2.43; In 49: 2.21 -2.40 -0.29; O 164: -1.68 -2.58 1.26; In 20: 0.50 -1.29 -3.07; O 170: -1.39 3.21 0.52; In 9: 2.73 -0.35 2.32; O 153: 0.82 -0.23 3.61; O 121: -1.96 -0.14 3.18; O 126: -1.43 -2.11 -2.74; O 116: 3.68 -0.69 -0.84; O 86: 2.22 -0.04 -3.28; O 124: -0.16 2.58 3.02; Ga 56: -0.64 1.82 -3.48; O 133: 0.66 -3.83 -0.87", "about_this_form": ["The film doesn't go back once this defect is undone, so its changes include a lasting rearrangement."], "O": "atom 154", "is": "a hydroxyl's O", "neighbours_(and_how_many_O_each_metal_has)": "In at 2.24 Å (6 O), In at 2.28 Å (5 O), In at 2.33 Å (6 O); H at 1.004 Å", "from_the_defect_Å": 1.0, "in_the_perfect_film": "In at 2.11 Å (6 O), In at 2.14 Å (5 O), In at 2.15 Å (6 O), In at 2.58 Å (7 O)", "moved_from_there_Å": 0.28, "initial-state_shift_in_r²SCAN_eV": 0.5, "of_which_the_change_from_the_perfect_film_eV": 0.96, "absorption_in_the_perfect_film": {"cross-section_in_Mb_at_every_0.5_eV_from_528_eV": {"r²SCAN, whole hole": "0.00 0.00 0.00 0.00 0.01 0.05 0.14 0.30 0.61 0.94 0.94 0.74 0.59 0.51 0.50 0.60 0.71 0.71 0.77 0.81 0.77 0.71 0.69 0.65 0.59 0.56 0.53 0.47 0.37 0.32 0.30 0.31 0.34 0.34 0.32 0.30 0.31 0.31 0.31 0.33 0.35", "r²SCAN, half a hole": "0.00 0.00 0.00 0.01 0.05 0.10 0.19 0.36 0.65 0.94 0.95 0.80 0.66 0.53 0.55 0.70 0.76 0.81 0.93 0.96 0.89 0.89 0.88 0.80 0.76 0.75 0.70 0.56 0.46 0.41 0.40 0.40 0.40 0.38 0.36 0.36 0.35 0.34 0.36 0.38 0.42", "LAK, whole hole": "0.00 0.00 0.00 0.00 0.01 0.05 0.14 0.30 0.60 0.90 0.90 0.71 0.59 0.53 0.54 0.64 0.67 0.65 0.72 0.78 0.75 0.68 0.66 0.62 0.56 0.54 0.52 0.46 0.38 0.32 0.30 0.31 0.34 0.34 0.31 0.30 0.30 0.30 0.31 0.33 0.35"}, "peaks_in_eV_(and_Mb)": {"r²SCAN, whole hole": "532.7 (0.99), 537.5 (0.81), 544.2 (0.35)", "r²SCAN, half a hole": "532.7 (0.99), 537.3 (0.97)", "LAK, whole hole": "532.7 (0.95), 537.6 (0.78), 544.2 (0.34)"}, "edge_eV": {"r²SCAN, whole hole": 531.37, "r²SCAN, half a hole": 531.23, "LAK, whole hole": 531.37}, "mean_energy_eV": {"r²SCAN, whole hole": 538.26, "r²SCAN, half a hole": 538.4, "LAK, whole hole": 538.26}}, "absorption_with_the_defect": {"cross-section_in_Mb_at_every_0.5_eV_from_528_eV": {"r²SCAN, whole hole": "0.00 0.00 0.00 0.00 0.00 0.00 0.00 0.01 0.04 0.13 0.29 0.52 0.70 0.65 0.54 0.54 0.60 0.66 0.76 0.82 0.88 1.06 1.30 1.45 1.29 1.00 0.82 0.71 0.62 0.54 0.43 0.33 0.30 0.30 0.31 0.33 0.30 0.27 0.25 0.25 0.23", "r²SCAN, half a hole": "0.00 0.00 0.00 0.00 0.00 0.00 0.01 0.04 0.09 0.18 0.33 0.56 0.69 0.62 0.50 0.49 0.50 0.59 0.71 0.71 0.77 0.90 1.01 1.13 1.21 1.18 1.18 1.29 1.24 1.02 0.72 0.54 0.47 0.44 0.44 0.41 0.37 0.34 0.32 0.29 0.28", "LAK, whole hole": "0.00 0.00 0.00 0.00 0.00 0.00 0.00 0.01 0.04 0.11 0.25 0.46 0.67 0.67 0.57 0.55 0.63 0.69 0.77 0.80 0.83 1.02 1.28 1.42 1.29 1.01 0.81 0.70 0.61 0.53 0.45 0.35 0.30 0.29 0.31 0.32 0.30 0.27 0.24 0.24 0.23"}, "peaks_in_eV_(and_Mb)": {"r²SCAN, whole hole": "534.1 (0.71), 539.5 (1.45)", "r²SCAN, half a hole": "534.0 (0.69), 540.1 (1.21), 541.6 (1.29)", "LAK, whole hole": "534.2 (0.70), 539.5 (1.42)"}, "edge_eV": {"r²SCAN, whole hole": 532.89, "r²SCAN, half a hole": 532.78, "LAK, whole hole": 533.01}, "mean_energy_eV": {"r²SCAN, whole hole": 539.33, "r²SCAN, half a hole": 539.91, "LAK, whole hole": 539.37}}, "change_from_the_perfect_film_eV": {"edge": {"r²SCAN, whole hole": 1.52, "r²SCAN, half a hole": 1.56, "LAK, whole hole": 1.64}, "mean energy": {"r²SCAN, whole hole": 1.07, "r²SCAN, half a hole": 1.51, "LAK, whole hole": 1.11}}, "run_times": ["r²SCAN ground state, with core levels and field gradients, in VASP, 2 runs (180 to 181 atoms): 601 to 654 s each on 16 vCPUs (Intel Xeon).", "r²SCAN single point with a core hole, and its absorption at that density, in VASP, 2 runs (180 to 181 atoms): 1,798 to 2,408 s each on 16 vCPUs (AMD EPYC, Intel Xeon).", "r²SCAN single point with half a core hole, and its absorption at that density, in VASP, 2 runs (180 to 181 atoms): 1,919 to 2,076 s each on 16 vCPUs (Intel Xeon).", "LAK single point with a core hole, and its absorption at that density, in VASP, 2 runs (180 to 181 atoms): 3,525 to 4,921 s each on 16 vCPUs (AMD EPYC).", "LAK ground state, with core levels and field gradients, in VASP, 2 runs (180 to 181 atoms): 831 to 968 s each on 16 vCPUs (AMD EPYC, Intel Xeon)."]}